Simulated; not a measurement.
{"material": "P-3m1 Ag₂F(01-11) on Fm-3m ScSe(100)", "family": "joints between two conductors", "design": {"substrate": "ScSe", "film": "Ag2F", "fit": 1}, "method": "One abrupt interface between two stoichiometric slabs in vacuum, at 0 K, with the film strained to the substrate. Indices are on the axes of each space group's standard setting. Each crystal was relaxed beforehand in r²SCAN+rVV10 in VASP. The learned potential PET-MAD ranked its faces and endings, and with D3 chose the arrangement, and but for magnetic metals and some other magnets set the film's thinning and inner displacements and each slab's far face, which DFT holds as they are. r²SCAN+rVV10 in our DFT code (PAW, 480 eV, dipole correction) relaxed up to 6 Å on each side of the interface, and the same atoms of each slab alone, for up to three pairs of endings. The values are those of the pair with the highest work of separation less the cost of its two cuts, which is the potential's less what the bare slabs gain in DFT.", "check_against_measurements": {"summary": "The works were compared with published values for 30 pairs. The 6 pairs of solid elements, whose values rest on estimated surface energies, were 0.27 J/m² off (root mean square), but the 24 of a metal on a carbide, nitride or boride, mostly measured as liquid drops and then raised by 28% (the median by which the solid metals' calculated surface energies exceed their liquids' measured surface tensions), were 1.3 J/m² too high on average, and their differences hardly beat predicting none (1.15 against 1.26 J/m²). The work functions of 41 faces, nearly all of elements, were 0.31 eV off, and 0.11 eV too low on average. Works between other compounds, and the distance, are unchecked. About a fifth of the library was added after this comparison: most of its magnets, ordered alloys and semimetals, every crystal of over 24 atoms, and those with Pr, Nd or a noble gas.", "properties": {"work of separation": {"bar": "missed, with an error in a change of 1.18 J/m², against a bar of 0.45 and 1.44 for predicting no change", "least_change_taken_as_resolved": "1.45 J/m²"}, "contact potential": {"bar": "missed, with an error in a change of 0.41 eV, against a bar of 0.30 and 0.82 for predicting no change", "least_change_taken_as_resolved": "0.45 eV"}}}, "warnings": ["Nothing tests whether the two crystals would react, or whether this interface could be grown. Other faces, endings or oxygen contents can give very different values."], "caution": "Some of these results are doubtful; see the notes after them.", "substrate": {"formula": "ScSe", "space_group": "Fm-3m", "lattice_lengths_A": [5.454, 5.454, 5.454], "face": "(100)", "cells_in_the_ending": 1, "outer_planes_before_relaxing": "ScSe, ScSe at 2.7 Å", "bare_work_function_eV": 3.11}, "film": {"formula": "Ag2F", "space_group": "P-3m1", "lattice_lengths_A": [2.97, 2.97, 5.714], "face": "(01-11)", "cells_in_the_ending": 1, "outer_planes_before_relaxing": "Ag₂F, Ag₂F at 2.4 Å", "note": "The lattice lengths are the unstrained crystal's, and the bare levels the strained film's.", "bare_work_function_eV": 4.73}, "fit": "8 cells of Ag₂F(01-11) on 10 of ScSe(100), with [01-1-2] along [01-2], in 148.7 Å² and 220 atoms; the film is strained by +2.7% and −2.7% in the plane and +0.5% along its normal", "values": {"work_of_separation_J_per_m2": 1.66, "shortest_distance_across_A": 1.92, "contact_potential_eV": 1.62}, "standard_errors": {}, "definitions": {"work_of_separation_J_per_m2": "The energy to part the interface into two relaxed slabs, with the film still strained.", "shortest_distance_across_A": "The shortest distance between an atom of the substrate and one of the film.", "contact_potential_eV": "The film's work function less the substrate's, on the bare faces that join."}, "search": ["the learned potential PET-MAD, with D3's dispersion, relaxed 32 placings, and has a work of separation of 1.72 J/m² for this one", "ScSe ends, before relaxing and in one cell of its face, in ScSe, ScSe at 2.7 Å", "Ag₂F ends, before relaxing and in one cell of its face, in Ag₂F, Ag₂F at 2.4 Å"], "other_endings": [], "bonding": "shortest distance across 1.92 Å (F–Sc, the film's atom first); contacts within 1.17 times their covalent radii and 0.7 Å of both atoms' shortest: F–Sc 5.4 per nm² at 1.92–2.18 Å, Ag–Se 0.7 per nm² at 2.94 Å, Ag–Sc 7.4 per nm² at 2.95–3.55 Å", "structure": {"cell_A": [[3.856, 11.569, 0.0], [-11.569, 3.856, 0.0], [0.0, 0.0, 38.4]], "symbols": "Sc Se Sc Se Sc Se Sc Se Sc Se Sc Se Sc Se Sc Se Sc Se Sc Se Sc Se Sc Se Sc Se Sc Se Sc Se Sc Se Sc Se Sc Se Sc Se Sc Se Sc Se Sc Se Sc Se Sc Se Sc Se Sc Se Sc Se Sc Se Sc Se Sc Se Sc Se Sc Se Sc Se Sc Se Sc Se Sc Se Sc Se Sc Se Sc Se Sc Se Sc Se Sc Se Sc Se Sc Se Sc Se Sc Se Sc Se Sc Se Sc Se Sc Se Ag F Ag Ag F Ag Ag F Ag Ag F Ag Ag F Ag Ag F Ag Ag F Ag Ag F Ag Ag F Ag Ag F Ag Ag F Ag Ag F Ag Ag F Ag Ag F Ag Ag F Ag Ag F Ag Ag F Ag Ag F Ag Ag F Ag Ag F Ag Ag F Ag Ag F Ag Ag F Ag Ag F Ag Ag F Ag Ag F Ag Ag F Ag Ag F Ag Ag F Ag Ag F Ag Ag F Ag Ag F Ag Ag F Ag Ag F Ag Ag F Ag Ag F Ag Ag F Ag Ag F Ag Ag F Ag Ag F Ag", "substrate_atoms": 100, "positions_from_the_learned_potential_A": [[-7.71, 3.85, 7.61], [-5.79, 5.77, 7.25], [-5.79, 5.77, 10.03], [-7.72, 3.85, 10.18], [-7.71, 3.86, 12.82], [-5.78, 5.78, 12.82], [-5.78, 5.78, 15.43], [-7.72, 3.86, 15.63], [-7.71, 3.91, 18.67], [-5.76, 5.71, 18.1], [-7.71, 7.7, 7.61], [-5.79, 9.63, 7.25], [-5.79, 9.63, 10.03], [-7.72, 7.7, 10.18], [-7.71, 7.71, 12.82], [-5.78, 9.64, 12.82], [-5.79, 9.65, 15.46], [-7.7, 7.72, 15.62], [-7.57, 7.68, 18.92], [-5.76, 9.71, 18.16], [-7.71, 11.56, 7.61], [-5.79, 13.49, 7.25], [-5.79, 13.49, 10.03], [-7.72, 11.56, 10.18], [-7.71, 11.57, 12.82], [-5.78, 13.5, 12.82], [-5.78, 13.51, 15.51], [-7.71, 11.58, 15.62], [-7.74, 11.53, 18.59], [-5.78, 13.51, 18.27], [-3.86, 3.85, 7.61], [-1.93, 5.77, 7.25], [-1.93, 5.77, 10.03], [-3.86, 3.85, 10.18], [-3.86, 3.86, 12.82], [-1.93, 5.78, 12.82], [-1.95, 5.81, 15.48], [-3.84, 3.86, 15.61], [-3.84, 3.82, 18.63], [-2.01, 5.84, 18.2], [-3.86, 7.7, 7.61], [-1.93, 9.63, 7.25], [-1.93, 9.63, 10.03], [-3.86, 7.7, 10.18], [-3.86, 7.71, 12.82], [-1.93, 9.64, 12.82], [-1.94, 9.62, 15.51], [-3.88, 7.72, 15.59], [-4.09, 7.65, 19.07], [-2.01, 9.57, 18.27], [-3.86, 11.56, 7.61], [-1.93, 13.49, 7.25], [-1.93, 13.49, 10.03], [-3.86, 11.56, 10.18], [-3.86, 11.57, 12.82], [-1.93, 13.5, 12.82], [-5.76, 1.96, 15.47], [-3.85, 11.59, 15.56], [-3.8, 11.64, 18.35], [-5.75, 1.99, 18.17], [-7.71, 15.42, 7.61], [-9.64, 5.77, 7.25], [-9.64, 5.77, 10.03], [-7.72, 15.42, 10.18], [0.0, 0.0, 12.82], [-9.64, 5.78, 12.82], [-9.63, 5.79, 15.5], [-0.01, 0.0, 15.57], [3.84, 11.54, 18.36], [-9.65, 5.82, 18.26], [-0.0, 3.85, 7.61], [-9.64, 9.63, 7.25], [-9.64, 9.63, 10.03], [-0.0, 3.85, 10.18], [0.0, 3.86, 12.82], [1.93, 5.78, 12.82], [-9.62, 9.66, 15.47], [-0.01, 3.87, 15.55], [-0.06, 3.9, 18.31], [-9.6, 9.61, 18.18], [-0.0, 7.7, 7.61], [1.93, 9.63, 7.25], [1.93, 9.63, 10.03], [-0.0, 7.7, 10.18], [0.0, 7.71, 12.82], [1.93, 9.64, 12.82], [1.91, 9.63, 15.49], [-0.01, 7.71, 15.61], [0.02, 7.69, 18.48], [1.9, 9.6, 18.21], [-0.0, 11.56, 7.61], [-1.93, 1.92, 7.25], [-1.93, 1.92, 10.03], [-0.0, 11.56, 10.18], [-0.0, 11.57, 12.82], [-1.93, 1.93, 12.82], [-1.94, 1.93, 15.5], [-0.01, 11.56, 15.56], [-0.03, 11.53, 18.33], [-1.93, 1.92, 18.25], [-0.2, 10.61, 30.91], [0.66, 8.35, 31.15], [-1.38, 7.08, 30.85], [0.99, 9.35, 28.59], [-1.04, 8.08, 28.54], [-0.2, 5.79, 28.5], [-0.76, 8.96, 26.25], [0.1, 6.68, 26.19], [-1.93, 5.36, 26.13], [0.44, 7.59, 23.78], [-1.66, 6.22, 23.11], [-0.24, 10.34, 23.83], [-1.05, 7.42, 21.2], [-3.6, 6.66, 20.65], [0.98, 9.25, 21.4], [-0.68, 4.34, 30.91], [0.17, 2.09, 31.15], [-1.86, 0.81, 30.85], [0.51, 3.09, 28.59], [-1.52, 1.82, 28.54], [3.18, 11.09, 28.5], [-1.24, 2.69, 26.25], [-0.38, 0.41, 26.19], [1.44, 10.66, 26.13], [-0.05, 1.42, 23.93], [1.69, 11.58, 23.28], [-0.77, 4.09, 23.79], [-1.66, 1.52, 21.53], [0.03, 11.5, 20.26], [0.73, 2.88, 21.65], [2.69, 9.65, 30.91], [-8.02, 11.25, 31.15], [1.51, 6.11, 30.85], [-7.69, 12.25, 28.59], [1.85, 7.12, 28.54], [-8.88, 8.68, 28.5], [2.13, 7.99, 26.25], [-8.58, 9.57, 26.19], [0.96, 4.39, 26.13], [-8.37, 10.57, 23.88], [1.27, 5.23, 22.97], [2.54, 9.4, 23.81], [1.68, 6.65, 21.1], [-0.03, 4.43, 20.16], [-7.82, 12.25, 21.44], [-9.36, 7.24, 30.91], [-8.5, 4.98, 31.15], [-10.54, 3.7, 30.85], [-8.17, 5.98, 28.59], [-10.2, 4.71, 28.54], [-5.5, 13.98, 28.5], [-9.92, 5.58, 26.25], [-9.06, 3.3, 26.19], [-7.24, 13.55, 26.13], [-8.64, 4.25, 23.96], [-7.0, 14.54, 23.76], [-9.32, 6.95, 23.88], [-10.27, 4.08, 21.7], [3.4, 11.28, 20.22], [-8.05, 5.59, 21.49], [-5.98, 12.54, 30.91], [-5.13, 10.28, 31.15], [-7.16, 9.01, 30.85], [-4.79, 11.28, 28.59], [-6.82, 10.01, 28.54], [-5.98, 7.72, 28.5], [-6.54, 10.88, 26.25], [-5.69, 8.6, 26.19], [-7.72, 7.28, 26.13], [-5.49, 9.66, 23.99], [-7.37, 8.22, 23.42], [-6.15, 12.33, 23.87], [-7.16, 9.63, 21.5], [-8.59, 7.83, 20.54], [-5.01, 11.22, 21.61], [-6.47, 6.27, 30.91], [-5.61, 4.02, 31.15], [-7.65, 2.74, 30.85], [-5.28, 5.02, 28.59], [-7.3, 3.74, 28.54], [-2.61, 13.02, 28.5], [-7.02, 4.62, 26.25], [-6.17, 2.34, 26.19], [-4.34, 12.59, 26.13], [-5.79, 3.25, 23.85], [-3.95, 13.49, 23.56], [-6.46, 5.98, 23.79], [-7.51, 2.94, 21.43], [-5.77, 13.43, 21.32], [-5.4, 4.7, 21.34], [-3.09, 11.57, 30.91], [-2.24, 9.32, 31.15], [-4.27, 8.04, 30.85], [-1.9, 10.32, 28.59], [-3.93, 9.05, 28.54], [-3.09, 6.75, 28.5], [-3.65, 9.92, 26.25], [-2.79, 7.64, 26.19], [-4.83, 6.32, 26.13], [-2.33, 8.54, 23.91], [-4.46, 7.31, 23.69], [-3.15, 11.21, 23.81], [-4.14, 8.71, 21.82], [-5.95, 7.65, 20.2], [-1.83, 10.09, 21.5], [-3.57, 5.31, 30.91], [-2.72, 3.05, 31.15], [-4.75, 1.78, 30.85], [-2.38, 4.05, 28.59], [-4.41, 2.78, 28.54], [0.28, 12.05, 28.5], [-4.13, 3.65, 26.25], [-3.28, 1.37, 26.19], [-1.45, 11.62, 26.13], [-2.98, 2.36, 23.87], [-1.21, 12.43, 22.99], [-3.68, 5.04, 23.81], [-4.52, 2.19, 21.23], [-3.32, 11.96, 20.2], [-2.57, 4.08, 21.42]], "relaxed_positions_A": [[-7.71, 3.85, 7.61], [-5.79, 5.77, 7.25], [-5.79, 5.77, 10.03], [-7.72, 3.85, 10.18], [-7.71, 3.86, 12.82], [-5.78, 5.78, 12.82], [-5.78, 5.75, 15.49], [-7.72, 3.85, 15.61], [-7.7, 3.86, 18.44], [-5.74, 5.73, 18.15], [-7.71, 7.7, 7.61], [-5.79, 9.63, 7.25], [-5.79, 9.63, 10.03], [-7.72, 7.7, 10.18], [-7.71, 7.71, 12.82], [-5.78, 9.64, 12.82], [-5.78, 9.65, 15.5], [-7.71, 7.71, 15.62], [-7.58, 7.68, 18.97], [-5.73, 9.67, 18.18], [-7.71, 11.56, 7.61], [-5.79, 13.49, 7.25], [-5.79, 13.49, 10.03], [-7.72, 11.56, 10.18], [-7.71, 11.57, 12.82], [-5.78, 13.5, 12.82], [-5.78, 13.49, 15.56], [-7.7, 11.57, 15.61], [-7.73, 11.51, 18.48], [-5.79, 13.48, 18.34], [-3.86, 3.85, 7.61], [-1.93, 5.77, 7.25], [-1.93, 5.77, 10.03], [-3.86, 3.85, 10.18], [-3.86, 3.86, 12.82], [-1.93, 5.78, 12.82], [-1.94, 5.8, 15.54], [-3.84, 3.85, 15.57], [-3.83, 3.78, 18.37], [-2.02, 5.83, 18.26], [-3.86, 7.7, 7.61], [-1.93, 9.63, 7.25], [-1.93, 9.63, 10.03], [-3.86, 7.7, 10.18], [-3.86, 7.71, 12.82], [-1.93, 9.64, 12.82], [-1.94, 9.59, 15.54], [-3.88, 7.7, 15.56], [-4.04, 7.67, 19.3], [-2.01, 9.57, 18.29], [-3.86, 11.56, 7.61], [-1.93, 13.49, 7.25], [-1.93, 13.49, 10.03], [-3.86, 11.56, 10.18], [-3.86, 11.57, 12.82], [-1.93, 13.5, 12.82], [-5.78, 1.98, 15.51], [-3.84, 11.57, 15.56], [-3.78, 11.62, 18.37], [-5.74, 1.94, 18.2], [-7.71, 15.42, 7.61], [-9.64, 5.77, 7.25], [-9.64, 5.77, 10.03], [-7.72, 15.42, 10.18], [0.0, 0.0, 12.82], [-9.64, 5.78, 12.82], [-9.62, 5.78, 15.55], [-0.0, -0.01, 15.57], [3.82, 11.51, 18.35], [-9.64, 5.8, 18.31], [-0.0, 3.85, 7.61], [-9.64, 9.63, 7.25], [-9.64, 9.63, 10.03], [-0.0, 3.85, 10.18], [0.0, 3.86, 12.82], [1.93, 5.78, 12.82], [-9.63, 9.67, 15.52], [-0.0, 3.86, 15.55], [-0.04, 3.88, 18.3], [-9.6, 9.58, 18.24], [-0.0, 7.7, 7.61], [1.93, 9.63, 7.25], [1.93, 9.63, 10.03], [-0.0, 7.7, 10.18], [0.0, 7.71, 12.82], [1.93, 9.64, 12.82], [1.93, 9.59, 15.53], [-0.01, 7.7, 15.59], [-0.02, 7.69, 18.39], [1.89, 9.58, 18.25], [-0.0, 11.56, 7.61], [-1.93, 1.92, 7.25], [-1.93, 1.92, 10.03], [-0.0, 11.56, 10.18], [0.0, 11.57, 12.82], [-1.93, 1.93, 12.82], [-1.93, 1.93, 15.54], [-0.01, 11.55, 15.57], [-0.01, 11.53, 18.36], [-1.91, 1.9, 18.3], [-0.19, 10.65, 30.89], [0.67, 8.4, 31.12], [-1.37, 7.12, 30.83], [1.0, 9.4, 28.56], [-1.03, 8.12, 28.51], [-0.19, 5.83, 28.48], [-0.75, 9.0, 26.22], [0.11, 6.72, 26.16], [-1.92, 5.4, 26.1], [0.45, 7.65, 23.77], [-1.64, 6.33, 23.17], [-0.26, 10.42, 23.79], [-1.07, 7.36, 21.12], [-3.71, 6.44, 20.76], [0.95, 9.21, 21.44], [-0.67, 4.39, 30.89], [0.19, 2.13, 31.12], [-1.85, 0.85, 30.83], [0.52, 3.13, 28.56], [-1.51, 1.86, 28.51], [3.19, 11.13, 28.48], [-1.23, 2.73, 26.22], [-0.37, 0.45, 26.16], [1.45, 10.7, 26.1], [-0.03, 1.48, 23.94], [1.71, 11.72, 23.56], [-0.73, 4.14, 23.77], [-1.69, 1.48, 21.57], [-0.02, 11.46, 20.29], [0.73, 2.8, 21.66], [2.7, 9.69, 30.89], [-8.01, 11.29, 31.12], [1.52, 6.16, 30.83], [-7.67, 12.29, 28.56], [1.87, 7.16, 28.51], [-8.87, 8.72, 28.48], [2.15, 8.04, 26.22], [-8.57, 9.61, 26.16], [0.97, 4.43, 26.1], [-8.33, 10.63, 23.84], [1.31, 5.35, 23.03], [2.54, 9.45, 23.77], [1.65, 6.64, 21.01], [-0.06, 4.33, 20.17], [-7.87, 12.27, 21.4], [-9.35, 7.28, 30.89], [-8.49, 5.02, 31.12], [-10.53, 3.75, 30.83], [-8.16, 6.02, 28.56], [-10.19, 4.75, 28.51], [-5.49, 14.02, 28.48], [-9.91, 5.62, 26.22], [-9.05, 3.34, 26.16], [-7.22, 13.59, 26.1], [-8.65, 4.31, 23.94], [-6.99, 14.56, 23.85], [-9.33, 7.01, 23.87], [-10.29, 4.02, 21.74], [3.39, 11.31, 20.22], [-8.1, 5.55, 21.5], [-5.97, 12.58, 30.89], [-5.12, 10.33, 31.12], [-7.15, 9.05, 30.83], [-4.78, 11.32, 28.56], [-6.81, 10.05, 28.51], [-5.97, 7.76, 28.48], [-6.53, 10.93, 26.22], [-5.68, 8.65, 26.16], [-7.71, 7.33, 26.1], [-5.49, 9.7, 23.98], [-7.35, 8.26, 23.36], [-6.1, 12.37, 23.84], [-7.22, 9.67, 21.43], [-8.59, 7.75, 20.6], [-5.02, 11.16, 21.62], [-6.45, 6.31, 30.89], [-5.6, 4.06, 31.12], [-7.64, 2.78, 30.83], [-5.26, 5.06, 28.56], [-7.29, 3.79, 28.51], [-2.6, 13.06, 28.48], [-7.01, 4.66, 26.22], [-6.16, 2.38, 26.16], [-4.33, 12.63, 26.1], [-5.79, 3.31, 23.82], [-3.92, 13.58, 23.54], [-6.48, 6.02, 23.78], [-7.49, 2.92, 21.27], [-5.78, 13.4, 21.4], [-5.43, 4.72, 21.37], [-3.08, 11.62, 30.89], [-2.22, 9.36, 31.12], [-4.26, 8.09, 30.83], [-1.89, 10.36, 28.56], [-3.92, 9.09, 28.51], [-3.08, 6.79, 28.48], [-3.64, 9.96, 26.22], [-2.78, 7.68, 26.16], [-4.81, 6.36, 26.1], [-2.29, 8.61, 23.92], [-4.46, 7.37, 23.76], [-3.13, 11.27, 23.77], [-4.11, 8.67, 21.86], [-6.0, 7.62, 20.28], [-1.84, 10.02, 21.48], [-3.56, 5.35, 30.89], [-2.71, 3.09, 31.12], [-4.74, 1.82, 30.83], [-2.37, 4.09, 28.56], [-4.4, 2.82, 28.51], [0.29, 12.1, 28.48], [-4.12, 3.7, 26.22], [-3.26, 1.42, 26.16], [-1.44, 11.66, 26.1], [-2.96, 2.46, 23.84], [-1.16, 12.63, 23.05], [-3.66, 5.1, 23.79], [-4.48, 2.24, 21.11], [-3.35, 11.98, 20.22], [-2.52, 4.08, 21.41]], "largest_force_eV_per_A": 0.038}, "notes_on_the_results": {"warnings": ["The joined cell has rearranged, moving an atom of F in Ag₂F by 1.8 Å, and another search could end elsewhere."]}, "run_times": ["structure search with the learned potential PET-MAD and D3 (220 atoms): 315 s on 16 vCPUs (AMD EPYC).", "r²SCAN+rVV10 relaxation of a slab in our DFT code, 3 runs (100 to 220 atoms): 174 to 1,163 s each on 16 vCPUs (AMD EPYC, Intel Xeon).", "r²SCAN+rVV10 single point of a slab in our DFT code (220 atoms): 385 s on 60 vCPUs (AMD EPYC).", "r²SCAN+rVV10 single point of a slab in our DFT code, 2 runs (100 to 120 atoms): 76 to 188 s each on 16 vCPUs (AMD EPYC)."]}